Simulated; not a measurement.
{"formula": "MgMn5FeO12", "space_group": "P1", "property": "magnetic ordering temperature, exchange couplings and magnons", "method": {"name": "r²SCAN+U+rVV10 (U = 1.7 eV on Mn and 2.5 eV on Fe) fit to collinear orders' energies, with a classical Monte Carlo", "program": "The DFT code and UppASD 6.0.2", "known_error": "On oxides and fluorides with a U it was mostly too low, and came within a quarter of the measured ordering temperature for 7 of 9 in our first test but only 1 of 11 in a second, where it gave 0.1 to 2 times the measured one, and it was far too high for a ferromagnetic iodide."}, "notes": ["These values belong to the calculated collinear order, which may well not be the real one, and another order would have others.", "The couplings are from the energies of collinear orders, with the relaxed crystal held. 34 runs were made, in cells of up to 38 atoms. The k-meshes have 24 to 60 points.", "The model leaves out anisotropy, which can hold a collinear order against a small gain.", "The Curie–Weiss temperature is much rougher than an ordering temperature, and can have the wrong sign where couplings compete.", "A coupling's neighbours are the number of such pairs that an atom of its first site has, on average.", "With a U the couplings and magnons may still be too strong. Classical spins order too low, which can hide that in the temperature.", "An element's sites are numbered as they come in the structure.", "The remaining notes are on the crystal's structure and ground state.", "In our tests on oxides, the gap in r²SCAN with a U missed measured ones by 0.5 eV on average, and was about as often too wide as too narrow.", "r²SCAN+U+rVV10 can choose the wrong magnetic order, or give one to a crystal that really has none."], "caution": "Some of these results are doubtful; see the notes after them.", "structure": {"cell": {"a": 4.99, "b": 4.988, "c": 9.454, "alpha": 84.33, "beta": 80.45, "gamma": 61.06}, "sites": [["Mg", "1a", -0.0117, -0.0001, 0.0056], ["Mn", "1a", 0.0915, 0.6535, 0.7458], ["Mn", "1a", 0.422, 0.9842, 0.7458], ["Mn", "1a", 0.5783, 0.6551, 0.2669], ["Mn", "1a", 0.7592, 0.3207, 0.7333], ["Mn", "1a", 0.906, -0.0128, 0.2875], ["Fe", "1a", 0.2446, 0.321, 0.2707], ["O", "1a", 0.057, 0.3028, 0.8514], ["O", "1a", 0.1641, 0.9481, 0.6379], ["O", "1a", 0.2226, 0.6575, 0.3738], ["O", "1a", 0.2608, 0.9796, 0.1618], ["O", "1a", 0.3451, 0.69, 0.8645], ["O", "1a", 0.438, 0.3277, 0.6466], ["O", "1a", 0.5531, 0.9668, 0.3741], ["O", "1a", 0.6423, 0.3074, 0.1612], ["O", "1a", 0.7369, 0.9837, 0.8513], ["O", "1a", 0.7815, 0.6709, 0.6467], ["O", "1a", 0.8611, 0.3294, 0.3753], ["O", "1a", 0.9282, 0.6897, 0.1618]], "relaxed_in": "r²SCAN+U+rVV10 (U = 1.7 eV on Mn and 2.5 eV on Fe)", "starting_structure": "a calculated one from the Materials Project"}, "values": {"curie_temperature_K": null, "mean_field_temperature_K": null, "curie_weiss_temperature_K": -55, "model_keeps_the_order": false, "magnon_bandwidth_meV": null, "mean_spins_with_what_they_induce_μB": {"Mn1": 3.0, "Mn2": 3.0, "Mn3": 3.0, "Mn4": 4.0, "Mn5": 3.0, "Fe": 5.0}, "chief_couplings": [{"pair": "Mn1–Mn2", "distance_Å": 2.84, "neighbours": 1, "spins": "parallel", "J_meV": 4.4}, {"pair": "Mn1–Mn2", "distance_Å": 2.92, "neighbours": 1, "spins": "parallel", "J_meV": 5.2}, {"pair": "Mn1–Mn2", "distance_Å": 2.92, "neighbours": 1, "spins": "parallel", "J_meV": 3.3}, {"pair": "Mn3–Fe", "distance_Å": 2.86, "neighbours": 1, "spins": "opposed", "J_meV": -9.4}, {"pair": "Mn3–Fe", "distance_Å": 2.91, "neighbours": 1, "spins": "opposed", "J_meV": -9.9}, {"pair": "Mn3–Fe", "distance_Å": 2.91, "neighbours": 1, "spins": "opposed", "J_meV": -9.5}, {"pair": "Mn5–Fe", "distance_Å": 2.87, "neighbours": 1, "spins": "opposed", "J_meV": -10.2}, {"pair": "Mn5–Fe", "distance_Å": 2.92, "neighbours": 1, "spins": "opposed", "J_meV": -14.1}, {"pair": "Mn5–Fe", "distance_Å": 2.92, "neighbours": 1, "spins": "opposed", "J_meV": -11.4}, {"pair": "Mn3–Mn5", "distance_Å": 2.87, "neighbours": 1, "spins": "parallel", "J_meV": 6.5}, {"pair": "Mn3–Mn5", "distance_Å": 2.92, "neighbours": 1, "spins": "parallel", "J_meV": 7.3}, {"pair": "Mn3–Mn5", "distance_Å": 2.92, "neighbours": 1, "spins": "parallel", "J_meV": 4.0}, {"pair": "Mn1–Mn4", "distance_Å": 2.88, "neighbours": 1, "spins": "parallel", "J_meV": -8.6}, {"pair": "Mn1–Mn4", "distance_Å": 2.9, "neighbours": 1, "spins": "parallel", "J_meV": 14.0}, {"pair": "Mn2–Mn4", "distance_Å": 2.88, "neighbours": 1, "spins": "parallel", "J_meV": -8.4}, {"pair": "Mn2–Mn4", "distance_Å": 2.9, "neighbours": 1, "spins": "parallel", "J_meV": 14.7}]}, "ground_state": {"method": "r²SCAN+U+rVV10", "program": "dft", "energy_above_hull_meV_per_atom": 103, "magnetic_order": "ferrimagnetic", "kind_of_order_is_decided_in_this_method": false}, "notes_on_the_results": {"notes": ["They are fitted to E = −Σ J e·e over pairs of unit vectors, so a positive J favours parallel spins. There are 20 couplings, out to 5.1 Å, which take in those of longer bonds. Of the couplings, 4 are too small to tell from none, and taken as none. The fit has no separate term for 26 bonds within that reach, the shortest at 4.56 Å, so their couplings are either missing or taken in by others. The fit misses the energies by 1.0 meV per spin, where those energies span 25 meV per spin. So large a misfit could hide weak couplings that matter, so the results are rough.", "All of one atom's couplings add up to: Mn1 +18.2, Mn2 +19.1, Mn3 +46.6, Mn4 +11.7, Mn5 +53.5, Fe +64.5 meV. In such a sum each counts as positive where it favours this order. In the model, parallel spins lie 21 meV per spin above this order, with the structure held.", "Cooled in UppASD, the model ends in a spiral or canted state, 2.9 meV per spin below this order. That gain is 13.8% of the cooled state's energy. In that state the Mn1–Mn4 pairs at 2.88 Å that are parallel in this order have a mean cosine of −1.00, and the Mn1–Mn2 pairs at 2.92 Å that are parallel in this order have a mean cosine of −1.00.", "In a classical Monte Carlo (UppASD) the cooled state orders at 100 K, against 215 K in mean field. Since that state isn't the collinear order that was calculated, neither of its temperatures is given as a value. In one direction its order has next to no stiffness, since its layers or chains are hardly coupled or since couplings cancel, and a lone layer or chain of such spins never quite orders. So the Monte Carlo's figure is only an estimate: the temperature at which the order spreads across the finite sample that was simulated, or across one of its layers. Whether and where the real crystal orders would depend on its anisotropy and on quantum fluctuations, which are left out. In a ferrimagnet the Curie–Weiss temperature describes only the susceptibility far above the transition, and says little about the transition itself.", "With the same couplings, quantum spins that all had one S would have mean-field and Curie–Weiss temperatures (S + 1)/S times as large as these classical ones. But the model's moments differ in size, and if the real spins do too, no such factor holds.", "The remaining notes are on the crystal's structure and ground state.", "Another structure of this formula, one from the Materials Project in space group P1 too but with its atoms arranged differently, lies 11 meV per atom below the crystal.", "The magnetic order is undecided, since the lowest states are too close to rank with confidence.", "The gap depends on the order: in r²SCAN+U+rVV10 and on the same k-points, another state, with opposed spins and no net moment, has a gap that is 0.07 eV wider."]}, "run_times": {"this_property": ["r²SCAN+U+rVV10 single point, 34 runs (spin-polarised): from 10 s (19 atoms, 60 k-points) to 41 s (38 atoms, 24 k-points) on 16 vCPUs (AMD EPYC), summing to 12 min.", "UppASD, classical Heisenberg Monte Carlo temperature scan with the model's ground state (6 spins and 16 couplings per cell, supercells of some thousands of spins): 54 s on 16 vCPUs (AMD EPYC).", "Together these used 3.3 vCPU-hours."]}}